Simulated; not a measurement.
{"formula": "LaSF", "space_group": "Pnma", "property": "band gap", "method": {"name": "HSE06, without phonons or spin–orbit coupling, but for the values that name the coupling", "program": "dft", "known_error": "In our tests on crystals other than halides to which it gave 4 to 6 eV, HSE06 missed 14 measured band gaps by 0.4 eV on average, nearly always too narrow, and 28 edges of absorption by as much, either way."}, "notes": ["HSE06's band edges were sought on its k-mesh, at points where the ground state's bands lie at or near their edges, and where its own levels pointed to a narrower gap. So a place that symmetry doesn't fix is usually taken from those bands, and is only rough.", "Coordinates of k are in the reciprocal axes of the conventional cell."], "caution": "The crystal's structure or ground state is in some doubt; see the notes after the results.", "structure": {"cell": {"a": 6.942, "b": 4.221, "c": 9.304}, "sites": [["La", "4c", 0.2313, 0.25, 0.0655], ["S", "4c", 0.1347, 0.25, 0.3691], ["F", "4c", 0.4528, 0.25, 0.5946]], "relaxed_in": "r²SCAN", "starting_structure": "a calculated one from the Alexandria database"}, "values": {"band_gap_eV": 4.07, "gap_type": "direct", "valence_top_at": "near k = (0, 0.38, 0)", "conduction_bottom_at": "near k = (0, 0.38, 0)", "least_direct_gap_eV": 4.07, "band_gap_with_spin_orbit_eV": 4.07}, "measured": ["Measured on LaSF (P4/nmm): band gap 2.71 eV (powder, diffuse reflectance).", "Measured on LaSF (P4/nmm): band gap 2.8 eV (optical absorption edge).", "Measured on LaSF (tetragonal, PbFCl type, P4/nmm): optical gap 3.0 eV (diffuse reflectance)."], "ground_state": {"method": "r²SCAN", "program": "dft", "energy_above_hull_meV_per_atom": 136, "band_gap_eV": 3.39, "magnetic_order": "none"}, "notes_on_the_results": {"notes": ["Spin–orbit coupling doesn't change the gap in r²SCAN on this structure, and so is taken not to change HSE06's.", "The remaining notes are on the crystal's structure and ground state.", "The crystal lies 136 meV per atom above another structure of this formula, a measured one (COD 1521890) in space group P4/nmm."]}, "run_times": {"this_property": ["HSE06 single point with band energies (12 atoms, 30 k-points, bands at 8 k-points): 22 s on 16 vCPUs (Intel Xeon).", "r²SCAN+SOC single point with band energies (12 atoms, 36 k-points, with a search for the band edges over many further k-points): 17 s on 16 vCPUs (Intel Xeon).", "Together these used 10 vCPU-minutes.", "Of these, the runs added for a study of the band edges with spin–orbit coupling (methods run: r²SCAN+SOC) used 4.5 vCPU-minutes.", "A calculation may also rest on runs that weren't added for it."]}}